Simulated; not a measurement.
{"material": "amorphous Mg₀.₆B₀.₄O₁.₂ on 4H-SiC", "family": "amorphous insulators on GaN and silicon carbide", "design": {"channel": "4H-SiC", "host": "Mg", "guest": "B", "share": 0.4, "nitrogen": 0}, "what": "one cell of amorphous Mg₀.₆B₀.₄O₁.₂", "formula": "Mg36B24O72", "method": "Quenched from the melt with the learned potential PET-MAD, which also gave the vibrations, and relaxed with its cell in r²SCAN (our DFT code). The gap with vibrations is from one snapshot, so its difference from the gap at rest is noisy. A gap is at Γ. It passes over one filled level for every 20 anions, and up to as many empty ones that are spread over fewer than ten atoms. The optical permittivity is from r²SCAN in VASP.", "check_against_measurements": {"summary": "Barriers for holes were compared with 18 photoemission values from three groups, mostly of simple oxides on GaN. A change of insulator within one group's values was 0.63 eV off, against 1.03 eV for predicting no change, but among the metal oxides alone it was hardly better than predicting no change. Barriers for electrons failed the same check (1.6 eV off, no better than no change), and oxynitrides, the interface's own dipole and the other properties are unchecked.", "properties": {"barrier for holes": {"bar": "missed, with an error in a change of 0.63 eV, where 0.5 was allowed and predicting no change gives 1.03", "least_change_taken_as_resolved": "0.65 eV"}}, "failed": {"barrier for electrons": "an error in a change of 1.63 eV, against a bar of 0.50 and 1.60 for predicting no change"}}, "known_limit": "Against 12 measured cases on GaN and SiC, ten of this method's conduction edges were within about 0.8 eV, as often high as low. MgO's was about 3 eV too low, and that of an oxide of Al and Ti 1.5 eV too high. So a change in the barrier for electrons between insulators was no better than predicting none.", "caveats": ["By our own rule, a cell is partly crystallised if its cations' strongest Bragg peak is over half a perfect crystal's. Glassy ones have 0.15 to 0.4 of it, and some lie between.", "The hybrid's gaps of these glasses can miss those of real films by about 2 eV either way. Silica's is 9.9 eV against a measured 8.9 (Afanas'ev and Stesmans, 2000), and MgO's barriers on GaN are 2.3 eV for holes and 0.1 for electrons, against a measured 1.2 and 2.8 (Supardan and colleagues, 2019)."], "quench_ps": 15.0, "partly_crystallised": false, "density_g_cm3": 2.37, "optical_permittivity_zz": 2.371, "gap_ev": {"r2scan": 4.257, "hse06": 5.373, "dielectric_dependent_pbe0": 7.784, "dielectric_dependent_pbe0_with_vibrations": 7.643}, "cations": {"B": {"anions_around": 3.042, "median_bond_angstrom": 1.376}, "Mg": {"anions_around": 4.778, "median_bond_angstrom": 2.034}}, "largest_force_left_ev_angstrom": 0.047, "structure_from_learned_potential": {"lattice_angstrom": [[11.718, 0.0, 0.0], [0.0, 11.718, 0.0], [0.0, 0.0, 11.718]], "sites_fractional": [["O", 0.7565, 0.223, 0.2402], ["O", 0.301, 0.277, 0.437], ["O", 0.9436, 0.9987, 0.0222], ["B", 0.6444, 0.4112, 0.7387], ["B", 0.9937, 0.4164, 0.6393], ["Mg", 0.3962, 0.7213, 0.1525], ["O", 0.3743, 0.8896, 0.507], ["O", 0.052, 0.8422, 0.8543], ["B", 0.4554, 0.6334, 0.3552], ["O", 0.9504, 0.6755, 0.9019], ["B", 0.8892, 0.2014, 0.4834], ["Mg", 0.4619, 0.3975, 0.163], ["O", 0.1307, 0.8452, 0.3192], ["B", 0.1533, 0.6706, 0.1028], ["Mg", 0.1262, 0.72, 0.63], ["O", 0.5171, 0.248, 0.2104], ["Mg", 0.2131, 0.473, 0.1789], ["Mg", 0.9727, 0.5699, 0.197], ["O", 0.9664, 0.1124, 0.482], ["B", 0.4058, 0.9943, 0.4772], ["Mg", 0.2021, 0.8891, 0.166], ["Mg", 0.6865, 0.1727, 0.6971], ["O", 0.2751, 0.2539, 0.6997], ["Mg", 0.5573, 0.4289, 0.5058], ["O", 0.0368, 0.2337, 0.8903], ["O", 0.7373, 0.6212, 0.7927], ["B", 0.6562, 0.0824, 0.9266], ["O", 0.7879, 0.19, 0.5464], ["O", 0.4366, 0.6841, 0.9852], ["O", 0.5146, 0.5716, 0.4367], ["O", 0.4095, 0.4169, 0.6031], ["O", 0.9422, 0.2052, 0.1627], ["O", 0.2469, 0.6475, 0.1666], ["O", 0.1848, 0.88, 0.6492], ["O", 0.2393, 0.2208, 0.0394], ["Mg", 0.3971, 0.3867, 0.7709], ["O", 0.3528, 0.8758, 0.2544], ["Mg", 0.9698, 0.8264, 0.0019], ["Mg", 0.2046, 0.9076, 0.9072], ["Mg", 0.3674, 0.57, 0.5282], ["Mg", 0.9255, 0.3462, 0.2681], ["O", 0.1035, 0.6947, 0.4536], ["B", 0.7345, 0.4599, 0.1199], ["Mg", 0.1284, 0.1879, 0.7479], ["O", 0.1747, 0.0306, 0.0589], ["O", 0.0618, 0.4559, 0.2773], ["O", 0.5719, 0.7422, 0.7875], ["O", 0.6599, 0.4588, 0.633], ["O", 0.736, 0.4535, 0.0026], ["B", 0.2586, 0.1056, 0.0211], ["O", 0.7385, 0.6981, 0.3538], ["Mg", 0.8363, 0.806, 0.2726], ["Mg", 0.6178, 0.9299, 0.789], ["O", 0.9699, 0.4326, 0.8862], ["Mg", 0.0332, 0.1407, 0.0336], ["Mg", 0.6514, 0.5642, 0.3163], ["O", 0.7143, 0.0799, 0.8279], ["O", 0.7525, 0.826, 0.7918], ["Mg", 0.4264, 0.2466, 0.5719], ["O", 0.0859, 0.4431, 0.577], ["O", 0.3483, 0.0664, 0.9609], ["B", 0.2721, 0.6102, 0.745], ["O", 0.7969, 0.0518, 0.1557], ["O", 0.7022, 0.4367, 0.4081], ["B", 0.0687, 0.7521, 0.3539], ["O", 0.9102, 0.2997, 0.429], ["O", 0.2998, 0.6718, 0.6439], ["O", 0.1149, 0.7772, 0.0754], ["Mg", 0.7487, 0.0151, 0.5168], ["B", 0.7517, 0.7689, 0.4459], ["O", 0.0749, 0.056, 0.6394], ["O", 0.3227, 0.4059, 0.0596], ["B", 0.6873, 0.729, 0.7927], ["Mg", 0.3723, 0.1357, 0.8044], ["O", 0.5128, 0.1776, 0.7046], ["Mg", 0.2754, 0.8113, 0.3985], ["O", 0.8902, 0.4654, 0.6259], ["Mg", 0.6506, 0.3284, 0.9267], ["O", 0.7717, 0.8828, 0.4155], ["Mg", 0.6412, 0.3142, 0.3147], ["O", 0.8897, 0.9745, 0.6068], ["B", 0.837, 0.162, 0.1852], ["B", 0.3179, 0.3071, 0.9985], ["B", 0.1539, 0.9805, 0.6925], ["O", 0.2535, 0.4719, 0.4461], ["O", 0.1588, 0.6112, 0.772], ["O", 0.3531, 0.6727, 0.3891], ["O", 0.2018, 0.0325, 0.7865], ["Mg", 0.7748, 0.5855, 0.6336], ["O", 0.6005, 0.9821, 0.9558], ["O", 0.3236, 0.7965, 0.8459], ["O", 0.5395, 0.2736, 0.4478], ["B", 0.5082, 0.0589, 0.6548], ["Mg", 0.851, 0.8283, 0.6628], ["O", 0.3822, 0.2859, 0.9055], ["B", 0.2987, 0.3829, 0.3845], ["Mg", 0.0778, 0.5594, 0.9048], ["O", 0.978, 0.7109, 0.2901], ["O", 0.4312, 0.0782, 0.5521], ["Mg", 0.4577, 0.9641, 0.0259], ["Mg", 0.7867, 0.3708, 0.5287], ["O", 0.7631, 0.7319, 0.5559], ["Mg", 0.2364, 0.3646, 0.5802], ["O", 0.7145, 0.3236, 0.7707], ["O", 0.0101, 0.3236, 0.718], ["O", 0.3494, 0.5451, 0.8001], ["O", 0.8447, 0.8563, 0.1182], ["O", 0.6224, 0.0204, 0.6227], ["O", 0.4162, 0.0345, 0.3622], ["O", 0.0913, 0.5729, 0.0708], ["O", 0.3361, 0.8464, 0.0381], ["B", 0.3672, 0.7699, 0.9497], ["B", 0.8608, 0.97, 0.096], ["B", 0.994, 0.7485, 0.8157], ["O", 0.5608, 0.4427, 0.8173], ["Mg", 0.0969, 0.5224, 0.4276], ["O", 0.5014, 0.9985, 0.1833], ["O", 0.6318, 0.4506, 0.1783], ["Mg", 0.3561, 0.846, 0.6828], ["O", 0.8351, 0.4791, 0.1803], ["O", 0.3384, 0.4006, 0.278], ["O", 0.9735, 0.7282, 0.7023], ["O", 0.4544, 0.982, 0.7352], ["O", 0.5039, 0.6436, 0.25], ["B", 0.9754, 0.0417, 0.576], ["B", 0.9989, 0.3308, 0.8393], ["O", 0.644, 0.1781, 0.9956], ["Mg", 0.4982, 0.6048, 0.849], ["B", 0.4262, 0.9654, 0.2634], ["Mg", 0.4281, 0.2095, 0.3421], ["Mg", 0.6173, 0.1289, 0.1534], ["Mg", 0.8366, 0.5387, 0.8953]]}, "structure_after_r2scan": {"lattice_angstrom": [[11.654, -0.101, 0.086], [-0.101, 11.524, 0.054], [0.086, 0.054, 11.932]], "sites_fractional": [["O", 0.7615, 0.2254, 0.2427], ["O", 0.3, 0.2695, 0.4391], ["O", 0.9395, 0.9995, 0.0208], ["B", 0.6452, 0.4121, 0.7374], ["B", 0.995, 0.4172, 0.6416], ["Mg", 0.3983, 0.7197, 0.1475], ["O", 0.376, 0.8844, 0.5072], ["O", 0.0471, 0.8436, 0.8531], ["B", 0.451, 0.6337, 0.3523], ["O", 0.9444, 0.6737, 0.9027], ["B", 0.8998, 0.2105, 0.4876], ["Mg", 0.4619, 0.3962, 0.1658], ["O", 0.1299, 0.8464, 0.3183], ["B", 0.153, 0.6703, 0.0981], ["Mg", 0.1229, 0.7161, 0.6303], ["O", 0.5197, 0.2469, 0.2127], ["Mg", 0.2126, 0.4711, 0.1783], ["Mg", 0.9723, 0.5715, 0.1958], ["O", 0.9852, 0.1301, 0.4963], ["B", 0.4118, 0.9904, 0.4777], ["Mg", 0.2024, 0.8867, 0.1659], ["Mg", 0.6921, 0.1762, 0.6992], ["O", 0.2761, 0.2527, 0.701], ["Mg", 0.5583, 0.4329, 0.5053], ["O", 0.0353, 0.2331, 0.8908], ["O", 0.7325, 0.6185, 0.791], ["B", 0.6572, 0.0805, 0.9271], ["O", 0.7956, 0.1948, 0.5475], ["O", 0.4391, 0.6805, 0.9828], ["O", 0.5117, 0.5736, 0.4327], ["O", 0.4079, 0.4179, 0.5991], ["O", 0.9468, 0.2034, 0.1635], ["O", 0.2445, 0.6496, 0.1636], ["O", 0.1859, 0.8783, 0.6541], ["O", 0.2369, 0.2224, 0.0356], ["Mg", 0.394, 0.384, 0.7647], ["O", 0.3516, 0.8771, 0.2539], ["Mg", 0.9654, 0.8252, 0.9999], ["Mg", 0.202, 0.901, 0.9117], ["Mg", 0.3632, 0.5699, 0.5249], ["Mg", 0.9239, 0.3457, 0.2652], ["O", 0.0994, 0.6942, 0.4535], ["B", 0.7315, 0.4611, 0.1196], ["Mg", 0.1292, 0.187, 0.7547], ["O", 0.1742, 0.0278, 0.0582], ["O", 0.0614, 0.4575, 0.2751], ["O", 0.5688, 0.7426, 0.7818], ["O", 0.6617, 0.4558, 0.6305], ["O", 0.7265, 0.4531, 0.0046], ["B", 0.2588, 0.1055, 0.0201], ["O", 0.7354, 0.7035, 0.3576], ["Mg", 0.8374, 0.8108, 0.2757], ["Mg", 0.6171, 0.9299, 0.789], ["O", 0.9623, 0.4307, 0.8849], ["Mg", 0.0345, 0.1415, 0.0329], ["Mg", 0.6487, 0.5691, 0.3161], ["O", 0.7153, 0.0828, 0.829], ["O", 0.7524, 0.8267, 0.7894], ["Mg", 0.4276, 0.2453, 0.5699], ["O", 0.089, 0.4459, 0.5807], ["O", 0.3515, 0.0684, 0.9633], ["B", 0.2679, 0.6072, 0.745], ["O", 0.7955, 0.0505, 0.1584], ["O", 0.7048, 0.4418, 0.4059], ["B", 0.0661, 0.7517, 0.3548], ["O", 0.9155, 0.3079, 0.4266], ["O", 0.2968, 0.6682, 0.6435], ["O", 0.1148, 0.7786, 0.0692], ["Mg", 0.7507, 0.02, 0.5174], ["B", 0.7526, 0.774, 0.4476], ["O", 0.0768, 0.0555, 0.6518], ["O", 0.3282, 0.4065, 0.0602], ["B", 0.6846, 0.7285, 0.7893], ["Mg", 0.3728, 0.1315, 0.8045], ["O", 0.5146, 0.1805, 0.7017], ["Mg", 0.2732, 0.8122, 0.3978], ["O", 0.8918, 0.4651, 0.6244], ["Mg", 0.6421, 0.3281, 0.9249], ["O", 0.7751, 0.89, 0.4159], ["Mg", 0.6431, 0.3174, 0.3142], ["O", 0.8923, 0.9797, 0.6017], ["B", 0.8397, 0.1615, 0.1869], ["B", 0.3201, 0.3095, 0.9962], ["B", 0.1558, 0.9782, 0.7005], ["O", 0.2504, 0.4661, 0.4424], ["O", 0.1544, 0.6103, 0.7738], ["O", 0.3477, 0.6709, 0.386], ["O", 0.2053, 0.0295, 0.7929], ["Mg", 0.7794, 0.5878, 0.6353], ["O", 0.6011, 0.9766, 0.9538], ["O", 0.323, 0.7926, 0.8482], ["O", 0.5394, 0.2767, 0.4449], ["B", 0.5112, 0.0596, 0.6544], ["Mg", 0.8528, 0.8328, 0.6627], ["O", 0.3836, 0.2883, 0.9037], ["B", 0.2947, 0.3756, 0.3835], ["Mg", 0.0725, 0.5579, 0.906], ["O", 0.9755, 0.71, 0.292], ["O", 0.4378, 0.0753, 0.5513], ["Mg", 0.4595, 0.9669, 0.0295], ["Mg", 0.7884, 0.3753, 0.5234], ["O", 0.7656, 0.7359, 0.5557], ["Mg", 0.2351, 0.3592, 0.5786], ["O", 0.7177, 0.3286, 0.7751], ["O", 0.0091, 0.3232, 0.72], ["O", 0.3445, 0.5418, 0.7992], ["O", 0.8431, 0.8526, 0.1203], ["O", 0.6271, 0.0224, 0.626], ["O", 0.4259, 0.0311, 0.3641], ["O", 0.0907, 0.5707, 0.0681], ["O", 0.3398, 0.8441, 0.0371], ["B", 0.3696, 0.7672, 0.9489], ["B", 0.8583, 0.9687, 0.0965], ["B", 0.9889, 0.7477, 0.816], ["O", 0.5574, 0.4417, 0.8114], ["Mg", 0.093, 0.5175, 0.4266], ["O", 0.5062, 0.9977, 0.1836], ["O", 0.6306, 0.4539, 0.1827], ["Mg", 0.3563, 0.8427, 0.6839], ["O", 0.8354, 0.4787, 0.1732], ["O", 0.3328, 0.3907, 0.2765], ["O", 0.969, 0.7262, 0.7046], ["O", 0.4547, 0.9815, 0.7344], ["O", 0.5004, 0.6433, 0.2479], ["B", 0.9825, 0.0493, 0.5823], ["B", 0.9949, 0.3295, 0.8388], ["O", 0.6439, 0.1758, 0.997], ["Mg", 0.4945, 0.6024, 0.8463], ["B", 0.4302, 0.9646, 0.2643], ["Mg", 0.4288, 0.2088, 0.3431], ["Mg", 0.6212, 0.1304, 0.1549], ["Mg", 0.8292, 0.5362, 0.8955]]}, "run_times": ["r²SCAN and HSE06 on the channel's crystal in our DFT code (8 atoms): 8 s on 16 vCPUs (Intel Xeon).", "melt, quench and vibrations of the glass with PET-MAD, 6 runs (132 atoms): 3,853 to 4,611 s each on 4 vCPUs (AMD EPYC).", "r²SCAN relaxation of the glass in our DFT code, 6 runs (132 atoms): 146 to 517 s each on 16 vCPUs (AMD EPYC, Intel Xeon).", "levels of the glass in our DFT code, once with HSE06 and twice with dielectric-dependent PBE0, 6 runs (132 atoms): 343 to 592 s each on 16 vCPUs (Intel Xeon).", "melt and quench of the insulator on the channel with PET-MAD, 10 runs (301 atoms): 1,231 to 1,827 s each on 16 vCPUs (AMD EPYC).", "r²SCAN relaxation of the stack in our DFT code, 10 runs (397 atoms): 206 to 547 s each on 16 vCPUs (Intel Xeon)."]}